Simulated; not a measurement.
{"material": "amorphous Ti₀.₈Zr₀.₂O₂ on GaN", "family": "amorphous insulators on GaN and silicon carbide", "design": {"channel": "GaN", "host": "Ti", "guest": "Zr", "share": 0.2, "nitrogen": 0}, "what": "one periodic stack of amorphous Ti₀.₈Zr₀.₂O₂ and GaN(0001), with two interfaces", "formula": "Ga120Ti28Zr7H18N120O79", "method": "Quenched from the melt with the learned potential PET-MAD, and partly relaxed in r²SCAN with the channel's inner planes held. The barriers use this stack's line-up, HSE06 edges for the channel, and dielectric-dependent PBE0 edges for the vibrating glass. The channel is two mirrored halves, whose backs are capped with hydrogen and face each other across a gap.", "check_against_measurements": {"summary": "Barriers for holes were compared with 18 photoemission values from three groups, mostly of simple oxides on GaN. A change of insulator within one group's values was 0.63 eV off, against 1.03 eV for predicting no change, but among the metal oxides alone it was hardly better than predicting no change. Barriers for electrons failed the same check (1.6 eV off, no better than no change), and oxynitrides, the interface's own dipole and the other properties are unchecked.", "properties": {"barrier for holes": {"bar": "missed, with an error in a change of 0.63 eV, where 0.5 was allowed and predicting no change gives 1.03", "least_change_taken_as_resolved": "0.65 eV"}}, "failed": {"barrier for electrons": "an error in a change of 1.63 eV, against a bar of 0.50 and 1.60 for predicting no change"}}, "known_limit": "Against 12 measured cases on GaN and SiC, ten of this method's conduction edges were within about 0.8 eV, as often high as low. MgO's was about 3 eV too low, and that of an oxide of Al and Ti 1.5 eV too high. So a change in the barrier for electrons between insulators was no better than predicting none.", "caveats": ["By our own rule, a cell is partly crystallised if its cations' strongest Bragg peak is over half a perfect crystal's. Glassy ones have 0.15 to 0.4 of it, and some lie between.", "The hybrid's gaps of these glasses can miss those of real films by about 2 eV either way. Silica's is 9.9 eV against a measured 8.9 (Afanas'ev and Stesmans, 2000), and MgO's barriers on GaN are 2.3 eV for holes and 0.1 for electrons, against a measured 1.2 and 2.8 (Supardan and colleagues, 2019)."], "against_photoemission": "This very pair wasn't compared. In the check's TiO₂ on GaN, the insulator's conduction edge over the channel's valence edge is 0.53 eV above one group's measured value, and the barrier for holes is 0.34 eV above one group's measured value. This design may miss by another amount.", "quench_ps": 14.1, "partly_crystallised": false, "strongest_bragg_peak_of_the_cations": 0.218, "barriers_ev": {"electrons": 0.654, "holes": 0.972}, "r2scan_gap_at_one_k_point_ev": 2.378, "largest_force_left_ev_angstrom": 0.041, "structure_from_learned_potential": {"lattice_angstrom": [[9.567, 5.524, 0.0], [-9.567, 5.524, 0.0], [0.0, 0.0, 43.693]], "sites_fractional": [["Ga", 0.0015, 0.5004, 0.641], ["Ga", 0.1581, 0.8339, 0.643], ["Ga", 0.9919, 0.0039, 0.6405], ["Ga", 0.1656, 0.3353, 0.6416], ["Ga", 0.3335, 0.6685, 0.6445], ["Ga", 0.3262, 0.1643, 0.6432], ["Ga", 0.4972, 0.4945, 0.6447], ["Ga", 0.6636, 0.831, 0.6429], ["Ga", 0.4984, 0.9979, 0.6414], ["Ga", 0.662, 0.3269, 0.64], ["Ga", 0.827, 0.659, 0.6418], ["Ga", 0.8277, 0.1665, 0.6409], ["N", 0.1687, 0.6718, 0.6278], ["N", 0.3288, 0.9987, 0.629], ["N", 0.1632, 0.1677, 0.6268], ["N", 0.3357, 0.5028, 0.6285], ["N", 0.4969, 0.8306, 0.6275], ["N", 0.4939, 0.3291, 0.6276], ["N", 0.6617, 0.6614, 0.6286], ["N", 0.8241, 0.9981, 0.6264], ["N", 0.6613, 0.163, 0.6256], ["N", 0.8317, 0.4951, 0.6268], ["N", 0.99, 0.832, 0.6275], ["N", 0.999, 0.333, 0.6271], ["Ga", 0.1681, 0.6681, 0.5832], ["Ga", 0.3327, 0.0, 0.5835], ["Ga", 0.1667, 0.1671, 0.5825], ["Ga", 0.3345, 0.5012, 0.5835], ["Ga", 0.4994, 0.8325, 0.5831], ["Ga", 0.4986, 0.333, 0.583], ["Ga", 0.6656, 0.6657, 0.5834], ["Ga", 0.8317, 0.9994, 0.5824], ["Ga", 0.666, 0.166, 0.5819], ["Ga", 0.8335, 0.4994, 0.5824], ["Ga", 0.9986, 0.833, 0.5829], ["Ga", 0.0001, 0.3333, 0.5826], ["N", 0.0, 0.5, 0.5681], ["N", 0.1667, 0.8333, 0.5681], ["N", 0.0, 0.0, 0.5681], ["N", 0.1667, 0.3333, 0.5681], ["N", 0.3333, 0.6667, 0.5681], ["N", 0.3333, 0.1667, 0.5681], ["N", 0.5, 0.5, 0.5681], ["N", 0.6667, 0.8333, 0.5681], ["N", 0.5, 0.0, 0.5681], ["N", 0.6667, 0.3333, 0.5681], ["N", 0.8333, 0.6667, 0.5681], ["N", 0.8333, 0.1667, 0.5681], ["Ga", 0.0, 0.5, 0.5233], ["Ga", 0.1667, 0.8333, 0.5233], ["Ga", 0.0, 0.0, 0.5233], ["Ga", 0.1667, 0.3333, 0.5233], ["Ga", 0.3333, 0.6667, 0.5233], ["Ga", 0.3333, 0.1667, 0.5233], ["Ga", 0.5, 0.5, 0.5233], ["Ga", 0.6667, 0.8333, 0.5233], ["Ga", 0.5, 0.0, 0.5233], ["Ga", 0.6667, 0.3333, 0.5233], ["Ga", 0.8333, 0.6667, 0.5233], ["Ga", 0.8333, 0.1667, 0.5233], ["N", 0.1667, 0.6667, 0.5086], ["N", 0.3333, 1.0, 0.5086], ["N", 0.1667, 0.1667, 0.5086], ["N", 0.3333, 0.5, 0.5086], ["N", 0.5, 0.8333, 0.5086], ["N", 0.5, 0.3333, 0.5086], ["N", 0.6667, 0.6667, 0.5086], ["N", 0.8333, 1.0, 0.5086], ["N", 0.6667, 0.1667, 0.5086], ["N", 0.8333, 0.5, 0.5086], ["N", 0.0, 0.8333, 0.5086], ["N", 1.0, 0.3333, 0.5086], ["Ga", 0.1667, 0.6667, 0.4638], ["Ga", 0.3333, 1.0, 0.4638], ["Ga", 0.1667, 0.1667, 0.4638], ["Ga", 0.3333, 0.5, 0.4638], ["Ga", 0.5, 0.8333, 0.4638], ["Ga", 0.5, 0.3333, 0.4638], ["Ga", 0.6667, 0.6667, 0.4638], ["Ga", 0.8333, 1.0, 0.4638], ["Ga", 0.6667, 0.1667, 0.4638], ["Ga", 0.8333, 0.5, 0.4638], ["Ga", 0.0, 0.8333, 0.4638], ["Ga", 1.0, 0.3333, 0.4638], ["N", 0.0, 0.5, 0.4492], ["N", 0.1667, 0.8333, 0.4492], ["N", 0.0, 0.0, 0.4492], ["N", 0.1667, 0.3333, 0.4492], ["N", 0.3333, 0.6667, 0.4492], ["N", 0.3333, 0.1667, 0.4492], ["N", 0.5, 0.5, 0.4492], ["N", 0.6667, 0.8333, 0.4492], ["N", 0.5, 0.0, 0.4492], ["N", 0.6667, 0.3333, 0.4492], ["N", 0.8333, 0.6667, 0.4492], ["N", 0.8333, 0.1667, 0.4492], ["Ga", 0.0, 0.5, 0.4044], ["Ga", 0.1667, 0.8333, 0.4044], ["Ga", 0.0, 0.0, 0.4044], ["Ga", 0.1667, 0.3333, 0.4044], ["Ga", 0.3333, 0.6667, 0.4044], ["Ga", 0.3333, 0.1667, 0.4044], ["Ga", 0.5, 0.5, 0.4044], ["Ga", 0.6667, 0.8333, 0.4044], ["Ga", 0.5, 0.0, 0.4044], ["Ga", 0.6667, 0.3333, 0.4044], ["Ga", 0.8333, 0.6667, 0.4044], ["Ga", 0.8333, 0.1667, 0.4044], ["N", 0.1667, 0.6667, 0.3897], ["N", 0.3333, 1.0, 0.3897], ["N", 0.1667, 0.1667, 0.3897], ["N", 0.3333, 0.5, 0.3897], ["N", 0.5, 0.8333, 0.3897], ["N", 0.5, 0.3333, 0.3897], ["N", 0.6667, 0.6667, 0.3897], ["N", 0.8333, 1.0, 0.3897], ["N", 0.6667, 0.1667, 0.3897], ["N", 0.8333, 0.5, 0.3897], ["N", 0.0, 0.8333, 0.3897], ["N", 1.0, 0.3333, 0.3897], ["H", 0.3333, 1.0, 0.3664], ["H", 0.1667, 0.1667, 0.3664], ["H", 0.3333, 0.5, 0.3664], ["H", 0.5, 0.8333, 0.3664], ["H", 0.6667, 0.6667, 0.3664], ["H", 0.6667, 0.1667, 0.3664], ["H", 0.8333, 0.5, 0.3664], ["H", 0.0, 0.8333, 0.3664], ["H", 1.0, 0.3333, 0.3664], ["Ga", 0.9998, 0.4985, 0.9998], ["Ga", 0.1651, 0.8281, 0.0011], ["Ga", 0.0041, 0.9986, 0.9991], ["Ga", 0.1682, 0.3389, 0.999], ["Ga", 0.3374, 0.6673, 0.0012], ["Ga", 0.3326, 0.1594, 0.9985], ["Ga", 0.4997, 0.497, 0.0001], ["Ga", 0.6717, 0.8309, 0.0033], ["Ga", 0.5039, 0.9975, 0.0012], ["Ga", 0.6656, 0.3264, 0.9982], ["Ga", 0.8339, 0.6631, 0.0013], ["Ga", 0.8365, 0.1688, 0.0], ["N", 0.1683, 0.663, 0.0149], ["N", 0.3352, 0.9948, 0.0148], ["N", 0.1684, 0.1693, 0.0126], ["N", 0.3346, 0.4992, 0.0151], ["N", 0.5043, 0.8321, 0.0159], ["N", 0.4987, 0.3281, 0.0131], ["N", 0.6661, 0.6611, 0.0156], ["N", 0.8388, 0.0019, 0.0141], ["N", 0.6689, 0.1645, 0.0153], ["N", 0.8306, 0.4946, 0.014], ["N", 0.9997, 0.8321, 0.0157], ["N", 0.0021, 0.3341, 0.0151], ["Ga", 0.1668, 0.6659, 0.0595], ["Ga", 0.3337, 0.9995, 0.0594], ["Ga", 0.1671, 0.1674, 0.0584], ["Ga", 0.3333, 0.4996, 0.0595], ["Ga", 0.5002, 0.8333, 0.0601], ["Ga", 0.4999, 0.3323, 0.0585], ["Ga", 0.6663, 0.6653, 0.06], ["Ga", 0.835, 0.0013, 0.0593], ["Ga", 0.6673, 0.1668, 0.0595], ["Ga", 0.8327, 0.4986, 0.059], ["Ga", 0.9999, 0.8335, 0.0597], ["Ga", 0.0007, 0.3337, 0.0594], ["N", 0.0, 0.5, 0.0741], ["N", 0.1667, 0.8333, 0.0741], ["N", 0.0, 0.0, 0.0741], ["N", 0.1667, 0.3333, 0.0741], ["N", 0.3333, 0.6667, 0.0741], ["N", 0.3333, 0.1667, 0.0741], ["N", 0.5, 0.5, 0.0741], ["N", 0.6667, 0.8333, 0.0741], ["N", 0.5, 0.0, 0.0741], ["N", 0.6667, 0.3333, 0.0741], ["N", 0.8333, 0.6667, 0.0741], ["N", 0.8333, 0.1667, 0.0741], ["Ga", 0.0, 0.5, 0.1189], ["Ga", 0.1667, 0.8333, 0.1189], ["Ga", 0.0, 0.0, 0.1189], ["Ga", 0.1667, 0.3333, 0.1189], ["Ga", 0.3333, 0.6667, 0.1189], ["Ga", 0.3333, 0.1667, 0.1189], ["Ga", 0.5, 0.5, 0.1189], ["Ga", 0.6667, 0.8333, 0.1189], ["Ga", 0.5, 0.0, 0.1189], ["Ga", 0.6667, 0.3333, 0.1189], ["Ga", 0.8333, 0.6667, 0.1189], ["Ga", 0.8333, 0.1667, 0.1189], ["N", 0.1667, 0.6667, 0.1335], ["N", 0.3333, 1.0, 0.1335], ["N", 0.1667, 0.1667, 0.1335], ["N", 0.3333, 0.5, 0.1335], ["N", 0.5, 0.8333, 0.1335], ["N", 0.5, 0.3333, 0.1335], ["N", 0.6667, 0.6667, 0.1335], ["N", 0.8333, 1.0, 0.1335], ["N", 0.6667, 0.1667, 0.1335], ["N", 0.8333, 0.5, 0.1335], ["N", 0.0, 0.8333, 0.1335], ["N", 1.0, 0.3333, 0.1335], ["Ga", 0.1667, 0.6667, 0.1783], ["Ga", 0.3333, 1.0, 0.1783], ["Ga", 0.1667, 0.1667, 0.1783], ["Ga", 0.3333, 0.5, 0.1783], ["Ga", 0.5, 0.8333, 0.1783], ["Ga", 0.5, 0.3333, 0.1783], ["Ga", 0.6667, 0.6667, 0.1783], ["Ga", 0.8333, 1.0, 0.1783], ["Ga", 0.6667, 0.1667, 0.1783], ["Ga", 0.8333, 0.5, 0.1783], ["Ga", 0.0, 0.8333, 0.1783], ["Ga", 1.0, 0.3333, 0.1783], ["N", 0.0, 0.5, 0.193], ["N", 0.1667, 0.8333, 0.193], ["N", 0.0, 0.0, 0.193], ["N", 0.1667, 0.3333, 0.193], ["N", 0.3333, 0.6667, 0.193], ["N", 0.3333, 0.1667, 0.193], ["N", 0.5, 0.5, 0.193], ["N", 0.6667, 0.8333, 0.193], ["N", 0.5, 0.0, 0.193], ["N", 0.6667, 0.3333, 0.193], ["N", 0.8333, 0.6667, 0.193], ["N", 0.8333, 0.1667, 0.193], ["Ga", 0.0, 0.5, 0.2378], ["Ga", 0.1667, 0.8333, 0.2378], ["Ga", 0.0, 0.0, 0.2378], ["Ga", 0.1667, 0.3333, 0.2378], ["Ga", 0.3333, 0.6667, 0.2378], ["Ga", 0.3333, 0.1667, 0.2378], ["Ga", 0.5, 0.5, 0.2378], ["Ga", 0.6667, 0.8333, 0.2378], ["Ga", 0.5, 0.0, 0.2378], ["Ga", 0.6667, 0.3333, 0.2378], ["Ga", 0.8333, 0.6667, 0.2378], ["Ga", 0.8333, 0.1667, 0.2378], ["N", 0.1667, 0.6667, 0.2524], ["N", 0.3333, 1.0, 0.2524], ["N", 0.1667, 0.1667, 0.2524], ["N", 0.3333, 0.5, 0.2524], ["N", 0.5, 0.8333, 0.2524], ["N", 0.5, 0.3333, 0.2524], ["N", 0.6667, 0.6667, 0.2524], ["N", 0.8333, 1.0, 0.2524], ["N", 0.6667, 0.1667, 0.2524], ["N", 0.8333, 0.5, 0.2524], ["N", 0.0, 0.8333, 0.2524], ["N", 1.0, 0.3333, 0.2524], ["H", 0.3333, 1.0, 0.2758], ["H", 0.1667, 0.1667, 0.2758], ["H", 0.3333, 0.5, 0.2758], ["H", 0.5, 0.8333, 0.2758], ["H", 0.6667, 0.6667, 0.2758], ["H", 0.6667, 0.1667, 0.2758], ["H", 0.8333, 0.5, 0.2758], ["H", 0.0, 0.8333, 0.2758], ["H", 1.0, 0.3333, 0.2758], ["Ti", 0.6568, 0.4565, 0.7063], ["O", 0.9393, 0.7678, 0.7299], ["O", 0.8946, 0.508, 0.7317], ["O", 0.6936, 0.0506, 0.7293], ["O", 0.3868, 0.3074, 0.8545], ["Ti", 0.6437, 0.4107, 0.7739], ["Ti", 0.174, 0.967, 0.9328], ["O", 0.291, 0.0921, 0.959], ["O", 0.3947, 0.7764, 0.7526], ["O", 0.6673, 0.5531, 0.7432], ["O", 0.1037, 0.5307, 0.7748], ["O", 0.0032, 0.1957, 0.9063], ["Ti", 0.2305, 0.9302, 0.8229], ["O", 0.8144, 0.483, 0.7879], ["O", 0.6211, 0.9558, 0.8021], ["O", 0.1475, 0.328, 0.7957], ["Zr", 0.1745, 0.5184, 0.7142], ["O", 0.7983, 0.7617, 0.7882], ["O", 0.2699, 0.1854, 0.7945], ["O", 0.1057, 0.8363, 0.6835], ["O", 0.9179, 0.0624, 0.7983], ["O", 0.8043, 0.5966, 0.6833], ["O", 0.401, 0.2958, 0.7454], ["O", 0.1682, 0.3888, 0.9566], ["O", 0.6781, 0.9802, 0.9119], ["Ti", 0.368, 0.1053, 0.7625], ["O", 0.417, 0.5313, 0.7927], ["O", 0.9913, 0.498, 0.9575], ["O", 0.2993, 0.3925, 0.9055], ["O", 0.6583, 0.3179, 0.7374], ["O", 0.5355, 0.2202, 0.7917], ["Ti", 0.6402, 0.1518, 0.9322], ["Ti", 0.5167, 0.2638, 0.8327], ["Ti", 0.7782, 0.7676, 0.7476], ["O", 0.8487, 0.5347, 0.899], ["Ti", 0.853, 0.8139, 0.9378], ["O", 0.7491, 0.7775, 0.9006], ["Ti", 0.999, 0.3365, 0.9335], ["O", 0.2925, 0.4525, 0.7376], ["O", 0.4573, 0.0694, 0.7326], ["Ti", 0.2311, 0.2403, 0.8809], ["O", 0.1262, 0.1814, 0.7282], ["Ti", 0.2258, 0.7431, 0.7712], ["O", 0.4848, 0.6945, 0.9098], ["O", 0.478, 0.8736, 0.8695], ["Ti", 0.4688, 0.5064, 0.8386], ["O", 0.6797, 0.3308, 0.8515], ["O", 0.538, 0.9862, 0.9593], ["Ti", 0.6028, 0.8116, 0.8729], ["Ti", 0.7757, 0.6393, 0.8818], ["Ti", 0.8358, 0.1075, 0.8864], ["O", 0.0021, 0.9714, 0.956], ["Ti", 0.5495, 0.8352, 0.9397], ["O", 0.9891, 0.3354, 0.7321], ["Ti", 0.1828, 0.5022, 0.8174], ["O", 0.637, 0.2991, 0.6819], ["O", 0.2458, 0.8528, 0.9116], ["O", 0.331, 0.9396, 0.7875], ["O", 0.191, 0.3713, 0.6837], ["O", 0.4711, 0.4898, 0.9581], ["Ti", 0.9362, 0.7613, 0.8108], ["O", 0.8059, 0.2554, 0.9049], ["Ti", 0.9916, 0.654, 0.7078], ["O", 0.6377, 0.2764, 0.9574], ["Ti", 0.789, 0.1033, 0.8117], ["O", 0.3478, 0.6771, 0.688], ["Ti", 0.3611, 0.5215, 0.9352], ["O", 0.7674, 0.9566, 0.8583], ["O", 0.8275, 0.2446, 0.7854], ["O", 0.8193, 0.1878, 0.682], ["O", 0.5196, 0.9944, 0.6834], ["O", 0.5035, 0.0986, 0.9043], ["Zr", 0.5276, 0.842, 0.7121], ["O", 0.9774, 0.0403, 0.6812], ["O", 0.8204, 0.6632, 0.9589], ["O", 0.867, 0.6706, 0.8458], ["O", 0.1581, 0.6954, 0.7301], ["O", 0.9828, 0.7997, 0.912], ["O", 0.2103, 0.0847, 0.8988], ["O", 0.2799, 0.1569, 0.6849], ["O", 0.5975, 0.5448, 0.8709], ["Zr", 0.5077, 0.7589, 0.7897], ["O", 0.8848, 0.9538, 0.736], ["Zr", 0.0415, 0.6503, 0.9248], ["O", 0.5544, 0.7098, 0.8363], ["Ti", 0.92, 0.411, 0.7644], ["O", 0.0943, 0.1842, 0.851], ["O", 0.082, 0.7513, 0.7955], ["Ti", 0.2903, 0.3001, 0.7089], ["O", 0.0343, 0.483, 0.8374], ["O", 0.388, 0.0726, 0.8448], ["O", 0.6517, 0.8166, 0.6847], ["O", 0.5602, 0.4383, 0.8114], ["O", 0.1957, 0.9966, 0.748], ["Ti", 0.6207, 0.1547, 0.7114], ["Ti", 0.3721, 0.9487, 0.8797], ["O", 0.8413, 0.207, 0.8503], ["Zr", 0.073, 0.9707, 0.7132], ["O", 0.2119, 0.822, 0.8529], ["Ti", 0.3091, 0.3671, 0.7731], ["O", 0.2938, 0.4847, 0.846], ["O", 0.4994, 0.4509, 0.6874], ["O", 0.0642, 0.9464, 0.8224], ["O", 0.3054, 0.6938, 0.8062], ["O", 0.124, 0.7965, 0.9604], ["O", 0.6101, 0.7674, 0.7479], ["O", 0.8547, 0.2041, 0.9583], ["Ti", 0.095, 0.139, 0.8123], ["O", 0.6879, 0.8254, 0.9602], ["Zr", 0.9083, 0.1357, 0.7154], ["Zr", 0.8768, 0.4007, 0.8679], ["O", 0.0534, 0.4848, 0.9031], ["O", 0.0419, 0.5356, 0.6821], ["O", 0.3758, 0.6871, 0.9593]]}, "structure_after_r2scan": {"lattice_angstrom": [[9.567, 5.524, 0.0], [-9.567, 5.524, 0.0], [0.0, 0.0, 43.693]], "sites_fractional": [["Ga", 0.0043, 0.5026, 0.641], ["Ga", 0.1613, 0.8358, 0.6429], ["Ga", 0.9946, 0.0057, 0.6407], ["Ga", 0.1683, 0.3371, 0.6413], ["Ga", 0.3364, 0.6709, 0.6439], ["Ga", 0.3286, 0.1659, 0.6429], ["Ga", 0.4997, 0.4965, 0.6439], ["Ga", 0.6666, 0.833, 0.6426], ["Ga", 0.5017, 0.0003, 0.6411], ["Ga", 0.6647, 0.3296, 0.6394], ["Ga", 0.8299, 0.6613, 0.6418], ["Ga", 0.8305, 0.1695, 0.641], ["N", 0.1712, 0.6737, 0.6277], ["N", 0.3318, 0.0005, 0.6289], ["N", 0.1658, 0.1695, 0.6267], ["N", 0.3379, 0.5047, 0.6283], ["N", 0.5, 0.8329, 0.6273], ["N", 0.4961, 0.3308, 0.6273], ["N", 0.6645, 0.6633, 0.6285], ["N", 0.8274, 0.0011, 0.6266], ["N", 0.6644, 0.1654, 0.6255], ["N", 0.8347, 0.4978, 0.6268], ["N", 0.9927, 0.834, 0.6276], ["N", 0.0018, 0.3353, 0.627], ["Ga", 0.1684, 0.6684, 0.5831], ["Ga", 0.3331, 0.0002, 0.5834], ["Ga", 0.1669, 0.1674, 0.5825], ["Ga", 0.3347, 0.5014, 0.5833], ["Ga", 0.4998, 0.8328, 0.583], ["Ga", 0.4987, 0.333, 0.5828], ["Ga", 0.6661, 0.666, 0.5833], ["Ga", 0.8321, 0.9999, 0.5825], ["Ga", 0.6664, 0.1662, 0.5818], ["Ga", 0.8339, 0.4999, 0.5824], ["Ga", 0.9988, 0.8333, 0.5829], ["Ga", 0.0004, 0.3336, 0.5826], ["N", 0.0, 0.5, 0.5681], ["N", 0.1667, 0.8333, 0.5681], ["N", 0.0, 0.0, 0.5681], ["N", 0.1667, 0.3333, 0.5681], ["N", 0.3333, 0.6667, 0.5681], ["N", 0.3333, 0.1667, 0.5681], ["N", 0.5, 0.5, 0.5681], ["N", 0.6667, 0.8333, 0.5681], ["N", 0.5, 0.0, 0.5681], ["N", 0.6667, 0.3333, 0.5681], ["N", 0.8333, 0.6667, 0.5681], ["N", 0.8333, 0.1667, 0.5681], ["Ga", 0.0, 0.5, 0.5233], ["Ga", 0.1667, 0.8333, 0.5233], ["Ga", 0.0, 0.0, 0.5233], ["Ga", 0.1667, 0.3333, 0.5233], ["Ga", 0.3333, 0.6667, 0.5233], ["Ga", 0.3333, 0.1667, 0.5233], ["Ga", 0.5, 0.5, 0.5233], ["Ga", 0.6667, 0.8333, 0.5233], ["Ga", 0.5, 0.0, 0.5233], ["Ga", 0.6667, 0.3333, 0.5233], ["Ga", 0.8333, 0.6667, 0.5233], ["Ga", 0.8333, 0.1667, 0.5233], ["N", 0.1667, 0.6667, 0.5086], ["N", 0.3333, 1.0, 0.5086], ["N", 0.1667, 0.1667, 0.5086], ["N", 0.3333, 0.5, 0.5086], ["N", 0.5, 0.8333, 0.5086], ["N", 0.5, 0.3333, 0.5086], ["N", 0.6667, 0.6667, 0.5086], ["N", 0.8333, 1.0, 0.5086], ["N", 0.6667, 0.1667, 0.5086], ["N", 0.8333, 0.5, 0.5086], ["N", 0.0, 0.8333, 0.5086], ["N", 1.0, 0.3333, 0.5086], ["Ga", 0.1667, 0.6667, 0.4638], ["Ga", 0.3333, 1.0, 0.4638], ["Ga", 0.1667, 0.1667, 0.4638], ["Ga", 0.3333, 0.5, 0.4638], ["Ga", 0.5, 0.8333, 0.4638], ["Ga", 0.5, 0.3333, 0.4638], ["Ga", 0.6667, 0.6667, 0.4638], ["Ga", 0.8333, 1.0, 0.4638], ["Ga", 0.6667, 0.1667, 0.4638], ["Ga", 0.8333, 0.5, 0.4638], ["Ga", 0.0, 0.8333, 0.4638], ["Ga", 1.0, 0.3333, 0.4638], ["N", 0.0, 0.5, 0.4492], ["N", 0.1667, 0.8333, 0.4492], ["N", 0.0, 0.0, 0.4492], ["N", 0.1667, 0.3333, 0.4492], ["N", 0.3333, 0.6667, 0.4492], ["N", 0.3333, 0.1667, 0.4492], ["N", 0.5, 0.5, 0.4492], ["N", 0.6667, 0.8333, 0.4492], ["N", 0.5, 0.0, 0.4492], ["N", 0.6667, 0.3333, 0.4492], ["N", 0.8333, 0.6667, 0.4492], ["N", 0.8333, 0.1667, 0.4492], ["Ga", 0.0, 0.5, 0.4044], ["Ga", 0.1667, 0.8333, 0.4044], ["Ga", 0.0, 0.0, 0.4044], ["Ga", 0.1667, 0.3333, 0.4044], ["Ga", 0.3333, 0.6667, 0.4044], ["Ga", 0.3333, 0.1667, 0.4044], ["Ga", 0.5, 0.5, 0.4044], ["Ga", 0.6667, 0.8333, 0.4044], ["Ga", 0.5, 0.0, 0.4044], ["Ga", 0.6667, 0.3333, 0.4044], ["Ga", 0.8333, 0.6667, 0.4044], ["Ga", 0.8333, 0.1667, 0.4044], ["N", 0.1667, 0.6667, 0.3897], ["N", 0.3333, 1.0, 0.3897], ["N", 0.1667, 0.1667, 0.3897], ["N", 0.3333, 0.5, 0.3897], ["N", 0.5, 0.8333, 0.3897], ["N", 0.5, 0.3333, 0.3897], ["N", 0.6667, 0.6667, 0.3897], ["N", 0.8333, 1.0, 0.3897], ["N", 0.6667, 0.1667, 0.3897], ["N", 0.8333, 0.5, 0.3897], ["N", 0.0, 0.8333, 0.3897], ["N", 1.0, 0.3333, 0.3897], ["H", 0.3333, 1.0, 0.3664], ["H", 0.1667, 0.1667, 0.3664], ["H", 0.3333, 0.5, 0.3664], ["H", 0.5, 0.8333, 0.3664], ["H", 0.6667, 0.6667, 0.3664], ["H", 0.6667, 0.1667, 0.3664], ["H", 0.8333, 0.5, 0.3664], ["H", 0.0, 0.8333, 0.3664], ["H", 1.0, 0.3333, 0.3664], ["Ga", 0.9996, 0.5004, 0.9998], ["Ga", 0.1649, 0.83, 0.001], ["Ga", 0.005, 0.0011, 0.9998], ["Ga", 0.168, 0.3409, 0.999], ["Ga", 0.3371, 0.6691, 0.001], ["Ga", 0.3329, 0.1613, 0.9987], ["Ga", 0.4993, 0.4984, 0.0005], ["Ga", 0.6712, 0.8329, 0.0036], ["Ga", 0.5034, 0.9991, 0.0013], ["Ga", 0.6651, 0.3281, 0.9982], ["Ga", 0.8334, 0.6648, 0.0015], ["Ga", 0.8363, 0.1711, 0.0003], ["N", 0.1682, 0.665, 0.0148], ["N", 0.3346, 0.9963, 0.0148], ["N", 0.1693, 0.1715, 0.0129], ["N", 0.3345, 0.5011, 0.0152], ["N", 0.5041, 0.8336, 0.016], ["N", 0.4986, 0.3297, 0.0134], ["N", 0.6658, 0.663, 0.0157], ["N", 0.8392, 0.004, 0.0144], ["N", 0.6684, 0.166, 0.0154], ["N", 0.8305, 0.4962, 0.0141], ["N", 0.9996, 0.8336, 0.0158], ["N", 0.0024, 0.3365, 0.0152], ["Ga", 0.1667, 0.6662, 0.0594], ["Ga", 0.3336, 0.9996, 0.0594], ["Ga", 0.1673, 0.1679, 0.0585], ["Ga", 0.3331, 0.4999, 0.0595], ["Ga", 0.5, 0.8334, 0.0601], ["Ga", 0.5, 0.3325, 0.0586], ["Ga", 0.6663, 0.6655, 0.06], ["Ga", 0.835, 0.0016, 0.0594], ["Ga", 0.6671, 0.1669, 0.0595], ["Ga", 0.8326, 0.4988, 0.059], ["Ga", 0.9999, 0.8336, 0.0598], ["Ga", 0.0007, 0.3341, 0.0594], ["N", 0.0, 0.5, 0.0741], ["N", 0.1667, 0.8333, 0.0741], ["N", 0.0, 0.0, 0.0741], ["N", 0.1667, 0.3333, 0.0741], ["N", 0.3333, 0.6667, 0.0741], ["N", 0.3333, 0.1667, 0.0741], ["N", 0.5, 0.5, 0.0741], ["N", 0.6667, 0.8333, 0.0741], ["N", 0.5, 0.0, 0.0741], ["N", 0.6667, 0.3333, 0.0741], ["N", 0.8333, 0.6667, 0.0741], ["N", 0.8333, 0.1667, 0.0741], ["Ga", 0.0, 0.5, 0.1189], ["Ga", 0.1667, 0.8333, 0.1189], ["Ga", 0.0, 0.0, 0.1189], ["Ga", 0.1667, 0.3333, 0.1189], ["Ga", 0.3333, 0.6667, 0.1189], ["Ga", 0.3333, 0.1667, 0.1189], ["Ga", 0.5, 0.5, 0.1189], ["Ga", 0.6667, 0.8333, 0.1189], ["Ga", 0.5, 0.0, 0.1189], ["Ga", 0.6667, 0.3333, 0.1189], ["Ga", 0.8333, 0.6667, 0.1189], ["Ga", 0.8333, 0.1667, 0.1189], ["N", 0.1667, 0.6667, 0.1335], ["N", 0.3333, 1.0, 0.1335], ["N", 0.1667, 0.1667, 0.1335], ["N", 0.3333, 0.5, 0.1335], ["N", 0.5, 0.8333, 0.1335], ["N", 0.5, 0.3333, 0.1335], ["N", 0.6667, 0.6667, 0.1335], ["N", 0.8333, 1.0, 0.1335], ["N", 0.6667, 0.1667, 0.1335], ["N", 0.8333, 0.5, 0.1335], ["N", 0.0, 0.8333, 0.1335], ["N", 1.0, 0.3333, 0.1335], ["Ga", 0.1667, 0.6667, 0.1783], ["Ga", 0.3333, 1.0, 0.1783], ["Ga", 0.1667, 0.1667, 0.1783], ["Ga", 0.3333, 0.5, 0.1783], ["Ga", 0.5, 0.8333, 0.1783], ["Ga", 0.5, 0.3333, 0.1783], ["Ga", 0.6667, 0.6667, 0.1783], ["Ga", 0.8333, 1.0, 0.1783], ["Ga", 0.6667, 0.1667, 0.1783], ["Ga", 0.8333, 0.5, 0.1783], ["Ga", 0.0, 0.8333, 0.1783], ["Ga", 1.0, 0.3333, 0.1783], ["N", 0.0, 0.5, 0.193], ["N", 0.1667, 0.8333, 0.193], ["N", 0.0, 0.0, 0.193], ["N", 0.1667, 0.3333, 0.193], ["N", 0.3333, 0.6667, 0.193], ["N", 0.3333, 0.1667, 0.193], ["N", 0.5, 0.5, 0.193], ["N", 0.6667, 0.8333, 0.193], ["N", 0.5, 0.0, 0.193], ["N", 0.6667, 0.3333, 0.193], ["N", 0.8333, 0.6667, 0.193], ["N", 0.8333, 0.1667, 0.193], ["Ga", 0.0, 0.5, 0.2378], ["Ga", 0.1667, 0.8333, 0.2378], ["Ga", 0.0, 0.0, 0.2378], ["Ga", 0.1667, 0.3333, 0.2378], ["Ga", 0.3333, 0.6667, 0.2378], ["Ga", 0.3333, 0.1667, 0.2378], ["Ga", 0.5, 0.5, 0.2378], ["Ga", 0.6667, 0.8333, 0.2378], ["Ga", 0.5, 0.0, 0.2378], ["Ga", 0.6667, 0.3333, 0.2378], ["Ga", 0.8333, 0.6667, 0.2378], ["Ga", 0.8333, 0.1667, 0.2378], ["N", 0.1667, 0.6667, 0.2524], ["N", 0.3333, 1.0, 0.2524], ["N", 0.1667, 0.1667, 0.2524], ["N", 0.3333, 0.5, 0.2524], ["N", 0.5, 0.8333, 0.2524], ["N", 0.5, 0.3333, 0.2524], ["N", 0.6667, 0.6667, 0.2524], ["N", 0.8333, 1.0, 0.2524], ["N", 0.6667, 0.1667, 0.2524], ["N", 0.8333, 0.5, 0.2524], ["N", 0.0, 0.8333, 0.2524], ["N", 1.0, 0.3333, 0.2524], ["H", 0.3333, 1.0, 0.2758], ["H", 0.1667, 0.1667, 0.2758], ["H", 0.3333, 0.5, 0.2758], ["H", 0.5, 0.8333, 0.2758], ["H", 0.6667, 0.6667, 0.2758], ["H", 0.6667, 0.1667, 0.2758], ["H", 0.8333, 0.5, 0.2758], ["H", 0.0, 0.8333, 0.2758], ["H", 1.0, 0.3333, 0.2758], ["Ti", 0.6595, 0.4611, 0.7057], ["O", 0.9497, 0.7753, 0.7297], ["O", 0.9068, 0.5118, 0.7319], ["O", 0.7052, 0.0586, 0.7289], ["O", 0.4256, 0.335, 0.8565], ["Ti", 0.6606, 0.4215, 0.7732], ["Ti", 0.1791, 0.9736, 0.9329], ["O", 0.2962, 0.0983, 0.9589], ["O", 0.4038, 0.7843, 0.7511], ["O", 0.6796, 0.5617, 0.7427], ["O", 0.1199, 0.5414, 0.7743], ["O", 0.9956, 0.1941, 0.9081], ["Ti", 0.258, 0.9502, 0.8224], ["O", 0.8277, 0.4824, 0.7874], ["O", 0.6371, 0.9699, 0.801], ["O", 0.1638, 0.3433, 0.7953], ["Zr", 0.1843, 0.5261, 0.7133], ["O", 0.8137, 0.7738, 0.7876], ["O", 0.2913, 0.2075, 0.7945], ["O", 0.1134, 0.8407, 0.6834], ["O", 0.9362, 0.071, 0.8016], ["O", 0.8094, 0.602, 0.6835], ["O", 0.4115, 0.3043, 0.7437], ["O", 0.167, 0.3896, 0.9571], ["O", 0.6815, 0.9922, 0.9144], ["Ti", 0.3869, 0.1169, 0.7607], ["O", 0.4358, 0.5455, 0.791], ["O", 0.9935, 0.504, 0.9576], ["O", 0.2998, 0.3976, 0.9056], ["O", 0.6643, 0.3239, 0.7363], ["O", 0.5475, 0.2312, 0.7907], ["Ti", 0.6412, 0.1556, 0.9325], ["Ti", 0.5361, 0.2775, 0.8321], ["Ti", 0.7898, 0.7766, 0.7471], ["O", 0.8608, 0.5491, 0.8965], ["Ti", 0.8551, 0.8241, 0.9397], ["O", 0.7649, 0.8033, 0.9022], ["Ti", 0.9988, 0.3378, 0.9341], ["O", 0.3048, 0.462, 0.7364], ["O", 0.4691, 0.0729, 0.7313], ["Ti", 0.2651, 0.2551, 0.8809], ["O", 0.1361, 0.1886, 0.728], ["Ti", 0.2362, 0.753, 0.7702], ["O", 0.4928, 0.6949, 0.9114], ["O", 0.4815, 0.8669, 0.8728], ["Ti", 0.4924, 0.5269, 0.8364], ["O", 0.6988, 0.3436, 0.8501], ["O", 0.5342, 0.9878, 0.9597], ["Ti", 0.6105, 0.801, 0.8724], ["Ti", 0.8094, 0.6752, 0.882], ["Ti", 0.8331, 0.1109, 0.8875], ["O", 0.0084, 0.9791, 0.9567], ["Ti", 0.553, 0.8421, 0.9393], ["O", 0.0021, 0.3415, 0.732], ["Ti", 0.2003, 0.5171, 0.8169], ["O", 0.6447, 0.3062, 0.6813], ["O", 0.2452, 0.8531, 0.9111], ["O", 0.3489, 0.9516, 0.7865], ["O", 0.1954, 0.375, 0.6832], ["O", 0.4715, 0.4921, 0.9587], ["Ti", 0.9615, 0.7945, 0.8099], ["O", 0.8068, 0.2629, 0.905], ["Ti", 0.9974, 0.6582, 0.7078], ["O", 0.6377, 0.2811, 0.9575], ["Ti", 0.8042, 0.1117, 0.8126], ["O", 0.3547, 0.6832, 0.6872], ["Ti", 0.3643, 0.5275, 0.9358], ["O", 0.7645, 0.9601, 0.8591], ["O", 0.8472, 0.2519, 0.7861], ["O", 0.8253, 0.1953, 0.6821], ["O", 0.5305, 0.0015, 0.6827], ["O", 0.5061, 0.102, 0.9046], ["Zr", 0.5364, 0.8501, 0.7112], ["O", 0.9853, 0.0445, 0.6813], ["O", 0.8217, 0.6701, 0.9593], ["O", 0.8957, 0.7093, 0.846], ["O", 0.166, 0.7034, 0.7296], ["O", 0.9825, 0.8034, 0.912], ["O", 0.2239, 0.0907, 0.8988], ["O", 0.2868, 0.1606, 0.6847], ["O", 0.625, 0.6022, 0.8694], ["Zr", 0.5213, 0.7742, 0.7881], ["O", 0.8985, 0.9637, 0.7365], ["Zr", 0.0469, 0.6555, 0.9249], ["O", 0.5642, 0.7269, 0.8329], ["Ti", 0.9368, 0.4173, 0.7644], ["O", 0.1284, 0.2078, 0.8522], ["O", 0.0932, 0.7647, 0.7942], ["Ti", 0.2979, 0.3059, 0.7082], ["O", 0.0513, 0.4937, 0.8375], ["O", 0.4082, 0.0859, 0.8454], ["O", 0.6608, 0.823, 0.6843], ["O", 0.5831, 0.4548, 0.8109], ["O", 0.2095, 0.0082, 0.7481], ["Ti", 0.6362, 0.1646, 0.7102], ["Ti", 0.3791, 0.9471, 0.8802], ["O", 0.8569, 0.2158, 0.851], ["Zr", 0.0855, 0.9782, 0.7133], ["O", 0.2298, 0.8324, 0.8512], ["Ti", 0.3252, 0.3806, 0.772], ["O", 0.3168, 0.5005, 0.8444], ["O", 0.5041, 0.4562, 0.6866], ["O", 0.097, 0.9732, 0.8218], ["O", 0.3187, 0.7072, 0.8053], ["O", 0.1278, 0.8035, 0.9601], ["O", 0.6228, 0.779, 0.7472], ["O", 0.853, 0.2092, 0.959], ["Ti", 0.1189, 0.1622, 0.813], ["O", 0.6904, 0.832, 0.9608], ["Zr", 0.9187, 0.1416, 0.7149], ["Zr", 0.8928, 0.4095, 0.8678], ["O", 0.0581, 0.4888, 0.9035], ["O", 0.0477, 0.5399, 0.6819], ["O", 0.374, 0.6889, 0.9592]]}, "definitions": "The barrier for holes is the channel's valence edge less the insulator's, and that for electrons is the insulator's conduction edge less the channel's. By our own rule, the glass's valence edge passes over one filled level for every 20 anions, which in oxides usually puts it 0.2 to 0.7 eV under the highest, and with nitrogen can put it further. Its conduction edge passes over up to as many empty levels that are spread over fewer than ten atoms.", "run_times": ["r²SCAN and HSE06 on the channel's crystal (4 atoms): 11 s on 16 vCPUs (Intel Xeon).", "melt, quench and vibrations of the glass with PET-MAD, 6 runs (105 atoms): 916 to 2,461 s each on 4 vCPUs (AMD EPYC, Intel Xeon).", "r²SCAN relaxation of the glass in the DFT code, 6 runs (105 atoms): 199 to 940 s each on 16 vCPUs (AMD EPYC, Intel Xeon).", "levels of the glass in the DFT code, once with HSE06 and twice with dielectric-dependent PBE0, 6 runs (105 atoms): 274 to 733 s each on 16 vCPUs (AMD EPYC, Intel Xeon).", "melt and quench of the insulator on the channel with PET-MAD, 10 runs (282 atoms): 543 to 1,715 s each on 16 vCPUs (AMD EPYC, Intel Xeon).", "r²SCAN relaxation of the stack in the DFT code, 10 runs (372 atoms): 385 to 1,401 s each on 16 vCPUs (Intel Xeon)."]}